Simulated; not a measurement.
{"material": "Ti₃Ga on Ge(110)", "family": "metallic compounds on silicon and germanium", "design": {"semiconductor": "Ge", "face": "(110)", "contact": "Ti3Ga"}, "name": "Ti₃Ga on Ge(110)", "semiconductor": "Ge", "semiconductor_face": "(110)", "contact": "Ti3Ga", "contact_structure": "relaxed from COD 1523233", "contact_space_group": "P6_3/mmc", "spin": "none, so any magnetic order is left out", "terminating_element": null, "segregated_element": null, "method": "Periodic cells of alternating semiconductor and contact, each with two interfaces and its own orientation of the contact, which takes the strain. The learned potential PET-MAD chose each cell's endings and arrangement. Our DFT code then relaxed all but the semiconductor's middle in r²SCAN (PAW, 480 eV). A barrier joins r²SCAN's Fermi level to the bulk's HSE06 band edges through the electrostatic potential in that middle, with spin–orbit coupling in the valence edge. It and the interface energy are means of the cell's two interfaces. The interface energy is against the bulk semiconductor and the strained contact, whose strain energy is the learned potential's, at the chemical potentials given, which are in the middle of any range that is left free, and against the pure element for any added atoms. That with no reservoir has each cell at the potentials that favour it least, of those that the two crystals allow. A relaxation has settled once its forces are under 0.12 eV/Å and the next step promises under 0.03 eV, or once they are under 0.35 eV/Å and two steps have gained under 0.03 eV.", "check_against_measurements": {"summary": "This method failed its comparison with measurements on such contacts. Against published barriers of 12 compound contacts on Si and Ge, half of them sputtered nitrides and most with one reading, it was 0.30 eV off (root mean square). The difference between two contacts was 0.36 eV off, which is worse than the 0.26 eV of predicting none, and had the right sign in only 7 of 18 pairs that differ by 0.2 eV or more. Three of the nitrides, including the worst miss, had an amorphous layer at the interface, which the calculation lacks, but it fails without them too. SiGe and interface energies are unchecked. So these values are this method's, and aren't known to be a real contact's.", "properties": {}}, "known_limit": "In the comparison with measurements, six of the seven contacts on Ge whose electron barriers were calculated under 0.35 eV measure 0.49 to 0.60 eV. So a low calculated electron barrier on Ge, or a high one for holes, is probably not a real contact's.", "notes": ["every interface is clean and at 0 K; the search lets the outer 3 to 4 Å of each crystal mix, which for a reactive metal can take up most or all of the contact, as that may be only 11 Å thick", "the search is short and can miss the lowest arrangement, and the barriers have no image lowering or band bending", "the k-mesh is shifted to leave out the zone's centre, so states at a band's very edge aren't sampled; a negative barrier means that the Fermi level lies in the band, and its size is rough", "VASP supplied the band edges' small steps from the k-mesh to the true extrema, and the spin–orbit shift"], "caution": "Some of these results are doubtful; see the notes after them.", "electron_barrier_eV": 0.55, "hole_barrier_eV": 0.1, "hse06_band_gap_eV": 0.65, "interface_energy_J_per_m2": 0.39, "interface_energy_with_no_reservoir_J_per_m2": 0.46, "values_are": "means over the cells", "cells_without_a_result": 0, "barrier_standard_error_eV": 0.1, "barrier_standard_error_is": "from these cells' scatter", "chemical_potentials_against_the_elements_eV": {"Ge": 0.0, "Ti": -0.24, "Ga": -0.72}, "cells": [{"contact_face": "(20-21)", "contact_strains_percent": [-0.1, -4.2], "area_angstrom2": 113.9, "formula": "Ga22Ge136Ti70", "electron_barrier_eV": 0.45, "hole_barrier_eV": 0.2, "interface_energy_J_per_m2": 0.25, "depth_of_the_deepest_atom_whose_bonding_differs_from_the_bulks_angstrom": 4.1, "k_mesh": [6, 2, 1], "largest_force_eV_per_angstrom": 0.112, "relaxation_settled": true, "thickest_mixed_layer_angstrom": 2.4, "contact_atoms": 92, "contact_atoms_over_3.6_angstrom_from_the_semiconductors": 46, "structure_from_the_learned_potential": {"lattice_angstrom": [[0.0, 5.676, 0.0], [-20.067, 0.0, 0.0], [6.139, 2.616, 39.758]], "species": ["Ga", "Ti", "Ti", "Ga", "Ti", "Ti", "Ti", "Ti", "Ga", "Ti", "Ti", "Ga", "Ti", "Ti", "Ti", "Ti", "Ga", "Ti", "Ga", "Ge", "Ti", "Ge", "Ti", "Ti", "Ge", "Ga", "Ti", "Ti", "Ge", "Ti", "Ti", "Ti", "Ge", "Ge", "Ge", "Ge", "Ge", "Ge", "Ge", "Ti", "Ge", "Ge", "Ge", "Ge", "Ge", "Ge", "Ge", "Ge", "Ge", "Ge", "Ge", "Ge", "Ge", "Ge", "Ge", "Ge", "Ge", "Ge", "Ge", "Ge", "Ge", "Ge", "Ge", "Ge", "Ge", "Ge", "Ge", "Ge", "Ge", "Ge", "Ge", "Ge", "Ge", "Ge", "Ge", "Ge", "Ge", "Ge", "Ge", "Ge", "Ge", "Ge", "Ge", "Ge", "Ge", "Ge", "Ge", "Ge", "Ge", "Ge", "Ge", "Ge", "Ge", "Ge", "Ge", "Ge", "Ge", "Ge", "Ge", "Ge", "Ge", "Ge", "Ge", "Ge", "Ge", "Ge", "Ge", "Ge", "Ge", "Ge", "Ge", "Ge", "Ge", "Ge", "Ge", "Ge", "Ge", "Ge", "Ge", "Ge", "Ge", "Ge", "Ge", "Ge", "Ge", "Ge", "Ge", "Ge", "Ge", "Ge", "Ge", "Ge", "Ge", "Ge", "Ge", "Ge", "Ge", "Ge", "Ge", "Ge", "Ge", "Ge", "Ge", "Ge", "Ge", "Ge", "Ge", "Ge", "Ge", "Ge", "Ge", "Ge", "Ge", "Ge", "Ti", "Ge", "Ge", "Ge", "Ge", "Ge", "Ge", "Ge", "Ge", "Ge", "Ti", "Ti", "Ti", "Ti", "Ge", "Ti", "Ti", "Ga", "Ti", "Ti", "Ti", "Ge", "Ti", "Ti", "Ga", "Ga", "Ti", "Ti", "Ti", "Ti", "Ga", "Ti", "Ti", "Ga", "Ga", "Ga", "Ti", "Ti", "Ti", "Ti", "Ti", "Ti", "Ti", "Ti", "Ti", "Ti", "Ga", "Ga", "Ti", "Ti", "Ti", "Ti", "Ga", "Ga", "Ti", "Ti", "Ti", "Ti", "Ti", "Ti", "Ti", "Ti", "Ga", "Ga", "Ti", "Ti", "Ti", "Ti", "Ga", "Ga", "Ti", "Ti", "Ti", "Ti"], "cartesian_positions_angstrom": [[-18.361, 2.671, -15.003], [-18.35, 5.497, -14.932], [-8.312, 2.614, -14.678], [-8.395, 5.511, -14.733], [-13.407, 4.112, -14.686], [-13.403, 1.297, -14.616], [-5.739, 5.575, -14.647], [-3.329, 4.077, -14.542], [-15.779, 5.527, -14.661], [-3.271, 1.215, -14.467], [-15.767, 2.656, -14.684], [-5.677, 2.639, -14.46], [-0.651, 4.162, -14.523], [-10.704, 4.058, -14.406], [-10.747, 1.254, -14.41], [-0.583, 1.238, -14.4], [-12.162, 5.467, -12.67], [-7.082, 4.119, -12.617], [-1.898, 2.77, -12.58], [-19.388, 2.753, -12.606], [-17.223, 1.265, -12.548], [-19.448, 5.39, -12.519], [-17.126, 4.11, -12.522], [-6.986, 1.228, -12.359], [-4.614, 5.42, -12.419], [-9.427, 2.705, -12.321], [-14.696, 5.694, -12.293], [-12.179, 2.663, -12.143], [-14.787, 2.821, -12.329], [-9.575, 5.6, -12.099], [-1.995, 5.672, -12.035], [-4.432, 2.461, -11.95], [-6.625, 2.968, -10.505], [-11.2, 4.436, -10.406], [-3.357, 4.323, -10.379], [-16.324, 5.556, -10.357], [-7.67, 5.341, -10.238], [-10.568, 1.545, -10.225], [-13.22, 1.182, -10.174], [-13.936, 4.27, -10.149], [-2.53, 1.684, -10.121], [-0.152, 0.243, -10.102], [-18.121, 1.667, -10.091], [-5.405, 0.891, -9.818], [-16.033, 4.352, -8.152], [-14.023, 2.648, -8.137], [-10.059, 2.754, -8.081], [-0.014, 4.343, -8.114], [-4.027, 4.264, -8.001], [-8.064, 4.252, -8.024], [-6.018, 2.837, -8.01], [-12.056, 4.217, -7.994], [-2.004, 2.853, -7.99], [-18.043, 2.931, -8.015], [-14.047, 1.419, -6.02], [-10.033, 1.419, -6.02], [-6.02, 1.419, -6.02], [-2.007, 1.419, -6.02], [-18.06, 1.419, -6.02], [-12.04, 0.0, -6.02], [-8.027, 0.0, -6.02], [-4.013, 0.0, -6.02], [0.0, 0.0, -6.02], [-16.053, 0.0, -6.02], [-12.04, 4.257, -4.013], [-8.027, 4.257, -4.013], [-4.013, 4.257, -4.013], [0.0, 4.257, -4.013], [-16.053, 4.257, -4.013], [-10.033, 2.838, -4.013], [-6.02, 2.838, -4.013], [-2.007, 2.838, -4.013], [-18.06, 2.838, -4.013], [-14.047, 2.838, -4.013], [-10.033, 1.419, -2.007], [-6.02, 1.419, -2.007], [-2.007, 1.419, -2.007], [-18.06, 1.419, -2.007], [-14.047, 1.419, -2.007], [-8.027, 0.0, -2.007], [-4.013, 0.0, -2.007], [0.0, 0.0, -2.007], [-16.053, 0.0, -2.007], [-12.04, 0.0, -2.007], [-8.027, 4.257, 0.0], [-4.013, 4.257, 0.0], [0.0, 4.257, 0.0], [-16.053, 4.257, 0.0], [-12.04, 4.257, 0.0], [-6.02, 2.838, 0.0], [-2.007, 2.838, 0.0], [-18.06, 2.838, 0.0], [-14.047, 2.838, 0.0], [-10.033, 2.838, 0.0], [-6.02, 1.419, 2.007], [-2.007, 1.419, 2.007], [-18.06, 1.419, 2.007], [-14.047, 1.419, 2.007], [-10.033, 1.419, 2.007], [-4.013, 0.0, 2.007], [0.0, 0.0, 2.007], [-16.053, 0.0, 2.007], [-12.04, 0.0, 2.007], [-8.027, 0.0, 2.007], [-4.013, 4.257, 4.013], [0.0, 4.257, 4.013], [-16.053, 4.257, 4.013], [-12.04, 4.257, 4.013], [-8.027, 4.257, 4.013], [-2.007, 2.838, 4.013], [-18.06, 2.838, 4.013], [-14.047, 2.838, 4.013], [-10.033, 2.838, 4.013], [-6.02, 2.838, 4.013], [-2.007, 1.419, 6.02], [-18.06, 1.419, 6.02], [-14.047, 1.419, 6.02], [-10.033, 1.419, 6.02], [-6.02, 1.419, 6.02], [0.0, 0.0, 6.02], [-16.053, 0.0, 6.02], [-12.04, 0.0, 6.02], [-8.027, 0.0, 6.02], [-4.013, 0.0, 6.02], [-20.058, 4.245, 8.016], [-2.023, 2.85, 8.017], [-4.035, 4.257, 8.017], [-6.04, 2.836, 8.02], [-18.031, 2.838, 8.039], [-8.05, 4.248, 8.028], [-16.02, 4.275, 8.052], [-10.055, 2.823, 8.038], [-14.03, 2.833, 8.048], [-12.045, 4.279, 8.073], [-2.049, 1.406, 9.998], [-0.044, 0.019, 9.995], [-4.055, 5.677, 10.015], [-18.029, 1.364, 10.028], [-6.066, 1.403, 10.01], [-10.061, 1.385, 10.034], [-8.046, 5.66, 10.04], [-15.963, 5.673, 10.098], [-13.99, 1.485, 10.114], [-12.053, 5.651, 10.144], [-4.061, 4.168, 11.936], [-0.093, 4.22, 11.946], [-18.079, 2.89, 11.968], [-10.09, 2.901, 11.944], [-6.061, 2.765, 12.035], [-2.099, 2.705, 12.064], [-8.066, 4.255, 12.061], [-15.934, 4.289, 12.165], [-13.844, 2.884, 12.182], [-11.944, 4.5, 12.346], [-17.799, 5.192, 13.932], [-2.801, 1.451, 14.133], [-5.537, 1.513, 14.118], [-0.235, 5.191, 14.197], [-18.614, 2.213, 14.211], [-13.253, 1.462, 14.191], [-15.477, 0.349, 14.212], [-8.67, 5.302, 14.206], [-10.028, 2.115, 14.228], [-4.211, 4.875, 14.3], [-11.28, 5.245, 14.993], [-6.603, 5.335, 15.846], [-1.871, 5.376, 15.972], [-16.761, 2.182, 16.035], [-1.583, 2.588, 16.243], [-4.158, 2.758, 16.075], [-11.716, 2.301, 16.122], [-6.814, 2.518, 16.152], [-19.176, 3.756, 16.266], [-19.242, 0.893, 16.268], [-14.003, 5.307, 16.249], [-16.833, 5.08, 16.328], [-9.199, 3.792, 16.292], [-9.106, 0.991, 16.343], [-14.21, 2.474, 16.512], [-4.226, 5.416, 16.808], [-10.73, 5.268, 18.03], [-5.651, 3.881, 18.28], [-15.636, 0.906, 18.275], [-15.65, 3.751, 18.281], [-0.557, 5.218, 18.349], [-5.657, 1.116, 18.355], [-0.496, 2.338, 18.49], [-10.586, 2.423, 18.368], [-17.957, 2.364, 18.622], [-7.988, 5.272, 18.513], [-12.963, 3.828, 18.499], [-2.912, 3.84, 18.523], [-2.885, 1.088, 18.558], [-12.977, 1.028, 18.543], [-18.044, 5.235, 18.627], [-7.982, 2.433, 18.531], [-9.501, 0.972, 20.407], [-19.491, 3.784, 20.566], [-9.496, 3.887, 20.409], [-19.501, 0.967, 20.608], [-14.546, 2.414, 20.457], [-4.471, 5.29, 20.47], [-14.546, 5.24, 20.572], [-4.473, 2.454, 20.633], [-11.858, 2.433, 20.73], [-1.809, 5.252, 20.748], [-11.842, 5.262, 20.71], [-1.804, 2.42, 20.87], [-16.871, 1.024, 20.912], [-6.835, 3.892, 20.812], [-16.868, 3.834, 20.906], [-6.832, 0.995, 20.852], [-13.405, 0.961, 22.617], [-3.356, 3.838, 22.762], [-13.41, 3.856, 22.655], [-3.357, 1.024, 22.745], [-18.398, 2.418, 22.786], [-8.372, 5.286, 22.671], [-18.382, 5.242, 22.949], [-8.351, 2.465, 22.778], [-15.758, 2.427, 23.055], [-5.728, 5.274, 23.002], [-15.736, 5.262, 23.194], [-5.712, 2.448, 23.154], [-0.712, 1.022, 23.127], [-10.734, 3.91, 22.913], [-0.728, 3.843, 23.04], [-10.72, 0.995, 22.922]]}, "structure_relaxed_in_r2scan": {"lattice_angstrom": [[0.0, 5.676, 0.0], [-20.067, 0.0, 0.0], [6.182, 2.534, 39.734]], "species": ["Ga", "Ti", "Ti", "Ga", "Ti", "Ti", "Ti", "Ti", "Ga", "Ti", "Ti", "Ga", "Ti", "Ti", "Ti", "Ti", "Ga", "Ti", "Ga", "Ge", "Ti", "Ge", "Ti", "Ti", "Ge", "Ga", "Ti", "Ti", "Ge", "Ti", "Ti", "Ti", "Ge", "Ge", "Ge", "Ge", "Ge", "Ge", "Ge", "Ti", "Ge", "Ge", "Ge", "Ge", "Ge", "Ge", "Ge", "Ge", "Ge", "Ge", "Ge", "Ge", "Ge", "Ge", "Ge", "Ge", "Ge", "Ge", "Ge", "Ge", "Ge", "Ge", "Ge", "Ge", "Ge", "Ge", "Ge", "Ge", "Ge", "Ge", "Ge", "Ge", "Ge", "Ge", "Ge", "Ge", "Ge", "Ge", "Ge", "Ge", "Ge", "Ge", "Ge", "Ge", "Ge", "Ge", "Ge", "Ge", "Ge", "Ge", "Ge", "Ge", "Ge", "Ge", "Ge", "Ge", "Ge", "Ge", "Ge", "Ge", "Ge", "Ge", "Ge", "Ge", "Ge", "Ge", "Ge", "Ge", "Ge", "Ge", "Ge", "Ge", "Ge", "Ge", "Ge", "Ge", "Ge", "Ge", "Ge", "Ge", "Ge", "Ge", "Ge", "Ge", "Ge", "Ge", "Ge", "Ge", "Ge", "Ge", "Ge", "Ge", "Ge", "Ge", "Ge", "Ge", "Ge", "Ge", "Ge", "Ge", "Ge", "Ge", "Ge", "Ge", "Ge", "Ge", "Ge", "Ge", "Ge", "Ge", "Ge", "Ge", "Ge", "Ge", "Ti", "Ge", "Ge", "Ge", "Ge", "Ge", "Ge", "Ge", "Ge", "Ge", "Ti", "Ti", "Ti", "Ti", "Ge", "Ti", "Ti", "Ga", "Ti", "Ti", "Ti", "Ge", "Ti", "Ti", "Ga", "Ga", "Ti", "Ti", "Ti", "Ti", "Ga", "Ti", "Ti", "Ga", "Ga", "Ga", "Ti", "Ti", "Ti", "Ti", "Ti", "Ti", "Ti", "Ti", "Ti", "Ti", "Ga", "Ga", "Ti", "Ti", "Ti", "Ti", "Ga", "Ga", "Ti", "Ti", "Ti", "Ti", "Ti", "Ti", "Ti", "Ti", "Ga", "Ga", "Ti", "Ti", "Ti", "Ti", "Ga", "Ga", "Ti", "Ti", "Ti", "Ti"], "cartesian_positions_angstrom": [[-18.414, 2.738, -15.041], [-18.387, 5.577, -15.0], [-8.333, 2.664, -14.68], [-8.433, 5.607, -14.767], [-13.448, 4.173, -14.684], [-13.457, 1.4, -14.627], [-5.764, 5.692, -14.693], [-3.337, 4.177, -14.543], [-15.788, 5.604, -14.635], [-3.291, 1.305, -14.542], [-15.808, 2.705, -14.693], [-5.679, 2.758, -14.455], [-0.642, 4.215, -14.521], [-10.688, 4.138, -14.394], [-10.748, 1.392, -14.403], [-0.59, 1.265, -14.419], [-12.168, 5.563, -12.714], [-7.18, 4.248, -12.712], [-1.886, 2.767, -12.656], [-19.373, 2.815, -12.579], [-17.23, 1.338, -12.52], [-19.478, 5.472, -12.504], [-17.153, 4.182, -12.64], [-7.011, 1.428, -12.291], [-4.623, 5.566, -12.504], [-9.451, 2.857, -12.306], [-14.686, 5.864, -12.259], [-12.234, 2.734, -12.137], [-14.82, 2.944, -12.326], [-9.589, 5.783, -12.11], [-2.078, 5.647, -12.042], [-4.352, 2.595, -12.027], [-6.201, 3.467, -10.576], [-11.186, 4.505, -10.414], [-3.52, 4.571, -10.233], [-16.324, 5.65, -10.347], [-7.804, 5.437, -10.228], [-10.629, 1.653, -10.214], [-13.26, 1.242, -10.131], [-13.969, 4.306, -10.151], [-2.625, 1.692, -10.147], [-0.245, 0.228, -10.079], [-18.226, 1.622, -10.048], [-5.619, 1.116, -9.853], [-16.033, 4.357, -8.164], [-13.958, 2.656, -8.139], [-10.057, 2.769, -8.052], [-0.025, 4.333, -8.105], [-3.976, 4.172, -7.879], [-8.067, 4.268, -8.027], [-6.033, 2.862, -7.969], [-12.023, 4.231, -8.007], [-1.978, 2.795, -7.997], [-18.043, 2.932, -8.015], [-14.047, 1.419, -6.02], [-10.033, 1.419, -6.02], [-6.02, 1.419, -6.02], [-2.007, 1.419, -6.02], [-18.06, 1.419, -6.02], [-12.04, 0.0, -6.02], [-8.027, 0.0, -6.02], [-4.013, 0.0, -6.02], [0.0, 0.0, -6.02], [-16.053, 0.0, -6.02], [-12.04, 4.257, -4.013], [-8.027, 4.257, -4.013], [-4.013, 4.257, -4.013], [0.0, 4.257, -4.013], [-16.053, 4.257, -4.013], [-10.033, 2.838, -4.013], [-6.02, 2.838, -4.013], [-2.007, 2.838, -4.013], [-18.06, 2.838, -4.013], [-14.047, 2.838, -4.013], [-10.033, 1.419, -2.007], [-6.02, 1.419, -2.007], [-2.007, 1.419, -2.007], [-18.06, 1.419, -2.007], [-14.047, 1.419, -2.007], [-8.027, 0.0, -2.007], [-4.013, 0.0, -2.007], [0.0, 0.0, -2.007], [-16.053, 0.0, -2.007], [-12.04, 0.0, -2.007], [-8.027, 4.257, 0.0], [-4.013, 4.257, 0.0], [0.0, 4.257, 0.0], [-16.053, 4.257, 0.0], [-12.04, 4.257, 0.0], [-6.02, 2.838, 0.0], [-2.007, 2.838, 0.0], [-18.06, 2.838, 0.0], [-14.047, 2.838, 0.0], [-10.033, 2.838, 0.0], [-6.02, 1.419, 2.007], [-2.007, 1.419, 2.007], [-18.06, 1.419, 2.007], [-14.047, 1.419, 2.007], [-10.033, 1.419, 2.007], [-4.013, 0.0, 2.007], [0.0, 0.0, 2.007], [-16.053, 0.0, 2.007], [-12.04, 0.0, 2.007], [-8.027, 0.0, 2.007], [-4.013, 4.257, 4.013], [0.0, 4.257, 4.013], [-16.053, 4.257, 4.013], [-12.04, 4.257, 4.013], [-8.027, 4.257, 4.013], [-2.007, 2.838, 4.013], [-18.06, 2.838, 4.013], [-14.047, 2.838, 4.013], [-10.033, 2.838, 4.013], [-6.02, 2.838, 4.013], [-2.007, 1.419, 6.02], [-18.06, 1.419, 6.02], [-14.047, 1.419, 6.02], [-10.033, 1.419, 6.02], [-6.02, 1.419, 6.02], [0.0, 0.0, 6.02], [-16.053, 0.0, 6.02], [-12.04, 0.0, 6.02], [-8.027, 0.0, 6.02], [-4.013, 0.0, 6.02], [-20.054, 4.245, 8.013], [-2.018, 2.857, 8.016], [-4.028, 4.258, 8.014], [-6.031, 2.843, 8.008], [-18.029, 2.845, 8.025], [-8.042, 4.242, 8.016], [-16.023, 4.272, 8.041], [-10.049, 2.829, 8.023], [-14.031, 2.838, 8.035], [-12.043, 4.275, 8.063], [-2.044, 1.419, 9.995], [-0.038, 0.043, 9.976], [-4.046, 5.688, 10.008], [-18.019, 1.376, 10.005], [-6.061, 1.407, 9.984], [-10.051, 1.377, 10.003], [-8.033, 5.658, 10.015], [-15.964, 5.671, 10.082], [-13.993, 1.478, 10.085], [-12.05, 5.648, 10.122], [-4.053, 4.156, 11.917], [-0.057, 4.255, 11.925], [-18.02, 2.92, 11.944], [-10.075, 2.901, 11.893], [-6.066, 2.76, 12.009], [-2.068, 2.723, 12.064], [-8.063, 4.264, 12.031], [-15.901, 4.3, 12.153], [-13.825, 2.88, 12.143], [-11.917, 4.501, 12.325], [-17.87, 5.27, 13.891], [-2.752, 1.445, 14.152], [-5.532, 1.527, 14.101], [-0.306, 5.157, 14.191], [-18.668, 2.265, 14.17], [-13.206, 1.489, 14.178], [-15.52, 0.394, 14.146], [-8.703, 5.261, 14.193], [-10.048, 2.181, 14.198], [-4.332, 4.884, 14.263], [-11.35, 5.164, 14.992], [-6.677, 5.31, 15.929], [-1.883, 5.377, 15.986], [-16.831, 2.208, 16.011], [-1.631, 2.617, 16.253], [-4.228, 2.753, 16.071], [-11.726, 2.354, 16.11], [-6.881, 2.512, 16.088], [-19.224, 3.763, 16.232], [-19.28, 0.9, 16.209], [-14.042, 5.378, 16.213], [-16.862, 5.099, 16.267], [-9.264, 3.768, 16.278], [-9.18, 0.995, 16.331], [-14.246, 2.485, 16.455], [-4.247, 5.41, 16.776], [-10.784, 5.246, 17.985], [-5.678, 3.857, 18.258], [-15.665, 0.88, 18.198], [-15.702, 3.764, 18.229], [-0.582, 5.197, 18.335], [-5.693, 1.118, 18.311], [-0.519, 2.308, 18.502], [-10.597, 2.419, 18.34], [-17.978, 2.363, 18.608], [-8.017, 5.258, 18.498], [-12.972, 3.815, 18.452], [-2.92, 3.795, 18.508], [-2.896, 1.069, 18.537], [-12.983, 1.052, 18.518], [-18.051, 5.249, 18.608], [-7.951, 2.424, 18.54], [-9.522, 0.962, 20.357], [-19.502, 3.783, 20.511], [-9.518, 3.851, 20.371], [-19.523, 0.968, 20.581], [-14.56, 2.423, 20.394], [-4.49, 5.281, 20.428], [-14.553, 5.252, 20.507], [-4.487, 2.448, 20.605], [-11.877, 2.436, 20.714], [-1.839, 5.234, 20.735], [-11.839, 5.258, 20.677], [-1.812, 2.409, 20.86], [-16.861, 1.031, 20.87], [-6.838, 3.9, 20.815], [-16.848, 3.848, 20.9], [-6.831, 1.002, 20.852], [-13.4, 0.979, 22.544], [-3.353, 3.836, 22.721], [-13.42, 3.864, 22.577], [-3.37, 1.004, 22.696], [-18.377, 2.424, 22.726], [-8.366, 5.286, 22.637], [-18.364, 5.26, 22.904], [-8.324, 2.459, 22.748], [-15.724, 2.411, 23.006], [-5.725, 5.274, 22.988], [-15.713, 5.267, 23.159], [-5.689, 2.446, 23.166], [-0.694, 1.037, 23.113], [-10.696, 3.908, 22.894], [-0.668, 3.854, 22.987], [-10.682, 1.014, 22.919]]}}, {"contact_face": "(0001)", "contact_strains_percent": [1.9, -0.1], "area_angstrom2": 113.9, "formula": "Ga23Ge130Ti73", "electron_barrier_eV": 0.65, "hole_barrier_eV": 0.0, "interface_energy_J_per_m2": 0.52, "rough_electron_barriers_at_the_semiconductors_upper_and_lower_faces_from_the_field_in_its_middle_eV": [0.51, 0.79], "depth_of_the_deepest_atom_whose_bonding_differs_from_the_bulks_angstrom": 3.8, "k_mesh": [6, 2, 1], "largest_force_eV_per_angstrom": 0.084, "relaxation_settled": true, "thickest_mixed_layer_angstrom": 2.4, "contact_atoms": 96, "contact_atoms_over_3.6_angstrom_from_the_semiconductors": 59, "structure_from_the_learned_potential": {"lattice_angstrom": [[0.0, 5.676, 0.0], [-20.067, 0.0, 0.0], [7.096, 0.342, 39.954]], "species": ["Ti", "Ti", "Ti", "Ti", "Ti", "Ti", "Ti", "Ti", "Ga", "Ga", "Ti", "Ti", "Ga", "Ti", "Ti", "Ga", "Ga", "Ga", "Ge", "Ga", "Ti", "Ti", "Ti", "Ti", "Ti", "Ti", "Ti", "Ti", "Ti", "Ti", "Ti", "Ti", "Ge", "Ge", "Ge", "Ge", "Ge", "Ge", "Ge", "Ge", "Ti", "Ge", "Ge", "Ge", "Ge", "Ge", "Ge", "Ge", "Ge", "Ge", "Ge", "Ge", "Ge", "Ge", "Ge", "Ge", "Ge", "Ge", "Ge", "Ge", "Ge", "Ge", "Ge", "Ge", "Ge", "Ge", "Ge", "Ge", "Ge", "Ge", "Ge", "Ge", "Ge", "Ge", "Ge", "Ge", "Ge", "Ge", "Ge", "Ge", "Ge", "Ge", "Ge", "Ge", "Ge", "Ge", "Ge", "Ge", "Ge", "Ge", "Ge", "Ge", "Ge", "Ge", "Ge", "Ge", "Ge", "Ge", "Ge", "Ge", "Ge", "Ge", "Ge", "Ge", "Ge", "Ge", "Ge", "Ge", "Ge", "Ge", "Ge", "Ge", "Ge", "Ge", "Ge", "Ge", "Ge", "Ge", "Ge", "Ge", "Ge", "Ge", "Ge", "Ge", "Ge", "Ge", "Ge", "Ge", "Ge", "Ge", "Ge", "Ge", "Ge", "Ge", "Ge", "Ge", "Ge", "Ge", "Ge", "Ge", "Ge", "Ge", "Ge", "Ge", "Ge", "Ge", "Ge", "Ge", "Ge", "Ge", "Ge", "Ge", "Ge", "Ge", "Ge", "Ge", "Ti", "Ge", "Ge", "Ge", "Ge", "Ge", "Ti", "Ti", "Ti", "Ge", "Ti", "Ti", "Ti", "Ti", "Ti", "Ti", "Ti", "Ga", "Ga", "Ga", "Ti", "Ga", "Ti", "Ti", "Ti", "Ga", "Ti", "Ga", "Ti", "Ti", "Ga", "Ti", "Ti", "Ti", "Ti", "Ti", "Ga", "Ti", "Ga", "Ga", "Ga", "Ga", "Ti", "Ti", "Ti", "Ti", "Ti", "Ti", "Ti", "Ti", "Ti", "Ti", "Ti", "Ti", "Ti", "Ti", "Ti", "Ti", "Ga", "Ga", "Ga", "Ga", "Ti", "Ti", "Ti", "Ti", "Ti", "Ti", "Ti", "Ti"], "cartesian_positions_angstrom": [[-8.434, 3.217, -16.548], [-3.445, 0.348, -16.588], [-8.459, 0.396, -16.536], [-5.97, 1.811, -16.539], [-1.054, 4.633, -16.55], [-11.04, 4.67, -16.461], [-18.548, 3.181, -16.492], [-16.142, 1.786, -16.466], [-0.99, 1.794, -16.537], [-5.939, 4.645, -16.518], [-3.466, 3.236, -16.549], [-13.483, 3.268, -16.417], [-16.058, 4.638, -16.441], [-13.535, 0.421, -16.4], [-18.573, 0.378, -16.449], [-10.957, 1.822, -16.401], [-7.546, 1.801, -14.444], [-12.715, 4.741, -14.301], [-2.688, 4.633, -14.365], [-17.77, 1.697, -14.255], [-15.195, 3.223, -14.215], [-0.271, 3.202, -14.236], [-9.958, 3.245, -14.178], [-7.485, 4.65, -14.202], [-2.706, 1.781, -14.21], [-0.297, 0.387, -14.202], [-15.241, 0.373, -14.14], [-5.081, 0.322, -14.136], [-17.748, 4.578, -14.103], [-12.524, 1.898, -14.056], [-9.988, 0.392, -14.035], [-5.106, 3.223, -14.06], [-14.348, 2.129, -12.167], [-11.478, 4.469, -12.155], [-10.796, 1.927, -12.1], [-1.223, 2.255, -12.11], [-15.858, 4.449, -12.077], [-19.878, 4.529, -12.086], [-17.939, 2.908, -12.02], [-8.837, 4.403, -11.988], [-8.052, 1.521, -11.939], [-5.901, 4.924, -11.933], [-4.249, 1.41, -11.806], [-6.054, 2.702, -10.676], [-2.282, 1.313, -10.052], [-18.098, 1.385, -10.036], [-0.124, 5.68, -9.978], [-8.018, 5.628, -9.959], [-14.07, 1.275, -9.95], [-12.039, 5.541, -9.96], [-16.085, 5.593, -9.94], [-10.09, 1.385, -9.846], [-5.817, 2.973, -8.123], [-3.945, 4.626, -8.267], [-2.17, 2.88, -8.047], [-18.104, 2.813, -8.026], [-14.068, 2.792, -8.023], [-0.064, 4.192, -8.012], [-7.932, 4.218, -7.976], [-10.013, 2.896, -7.958], [-16.09, 4.186, -7.968], [-12.068, 4.188, -7.962], [-14.047, 1.419, -6.02], [-10.033, 1.419, -6.02], [-6.02, 1.419, -6.02], [-2.007, 1.419, -6.02], [-18.06, 1.419, -6.02], [-12.04, 0.0, -6.02], [-8.027, 0.0, -6.02], [-4.013, 0.0, -6.02], [0.0, 0.0, -6.02], [-16.053, 0.0, -6.02], [-12.04, 4.257, -4.013], [-8.027, 4.257, -4.013], [-4.013, 4.257, -4.013], [0.0, 4.257, -4.013], [-16.053, 4.257, -4.013], [-10.033, 2.838, -4.013], [-6.02, 2.838, -4.013], [-2.007, 2.838, -4.013], [-18.06, 2.838, -4.013], [-14.047, 2.838, -4.013], [-10.033, 1.419, -2.007], [-6.02, 1.419, -2.007], [-2.007, 1.419, -2.007], [-18.06, 1.419, -2.007], [-14.047, 1.419, -2.007], [-8.027, 0.0, -2.007], [-4.013, 0.0, -2.007], [0.0, 0.0, -2.007], [-16.053, 0.0, -2.007], [-12.04, 0.0, -2.007], [-8.027, 4.257, 0.0], [-4.013, 4.257, 0.0], [0.0, 4.257, 0.0], [-16.053, 4.257, 0.0], [-12.04, 4.257, 0.0], [-6.02, 2.838, 0.0], [-2.007, 2.838, 0.0], [-18.06, 2.838, 0.0], [-14.047, 2.838, 0.0], [-10.033, 2.838, 0.0], [-6.02, 1.419, 2.007], [-2.007, 1.419, 2.007], [-18.06, 1.419, 2.007], [-14.047, 1.419, 2.007], [-10.033, 1.419, 2.007], [-4.013, 0.0, 2.007], [0.0, 0.0, 2.007], [-16.053, 0.0, 2.007], [-12.04, 0.0, 2.007], [-8.027, 0.0, 2.007], [-4.013, 4.257, 4.013], [0.0, 4.257, 4.013], [-16.053, 4.257, 4.013], [-12.04, 4.257, 4.013], [-8.027, 4.257, 4.013], [-2.007, 2.838, 4.013], [-18.06, 2.838, 4.013], [-14.047, 2.838, 4.013], [-10.033, 2.838, 4.013], [-6.02, 2.838, 4.013], [-2.007, 1.419, 6.02], [-18.06, 1.419, 6.02], [-14.047, 1.419, 6.02], [-10.033, 1.419, 6.02], [-6.02, 1.419, 6.02], [0.0, 0.0, 6.02], [-16.053, 0.0, 6.02], [-12.04, 0.0, 6.02], [-8.027, 0.0, 6.02], [-4.013, 0.0, 6.02], [-12.042, 4.256, 7.998], [-16.056, 4.245, 7.998], [-14.042, 2.863, 7.999], [-5.996, 2.871, 8.012], [-10.013, 2.866, 8.026], [-18.093, 2.85, 8.009], [-8.001, 4.273, 8.054], [-0.045, 4.232, 8.056], [-4.017, 4.302, 8.083], [-2.05, 2.766, 8.105], [-16.017, 0.097, 9.908], [-12.031, 0.055, 9.945], [-18.06, 1.402, 9.981], [-10.026, 1.431, 10.013], [-7.958, 0.056, 10.052], [-14.018, 1.529, 10.046], [-5.933, 1.524, 10.067], [-2.072, 1.195, 10.094], [-20.035, 5.554, 10.145], [-4.116, 5.473, 10.281], [-14.071, 3.086, 12.034], [-16.079, 4.682, 12.04], [-17.761, 2.634, 12.059], [-11.985, 4.629, 12.088], [-4.616, 3.669, 12.166], [-2.191, 2.481, 12.133], [-10.42, 2.364, 12.202], [-20.032, 4.04, 12.168], [-6.984, 2.277, 12.245], [-7.22, 4.84, 12.249], [-14.014, 4.842, 14.083], [-16.525, 0.651, 14.137], [-11.366, 0.656, 14.169], [-3.823, 5.058, 14.21], [-1.462, 0.805, 14.232], [-6.23, 0.686, 14.261], [-8.834, 2.116, 14.225], [-11.337, 3.456, 14.247], [-19.136, 2.255, 14.242], [-1.541, 3.676, 14.252], [-16.511, 3.507, 14.237], [-8.839, 4.969, 14.321], [-13.958, 1.964, 14.274], [-3.947, 2.118, 14.403], [-6.202, 3.558, 14.407], [-19.056, 5.124, 14.329], [-3.125, 0.703, 16.528], [-13.065, 0.675, 16.427], [-10.473, 4.948, 16.505], [-15.618, 4.953, 16.444], [-13.103, 3.492, 16.449], [-10.552, 2.093, 16.502], [-18.122, 0.788, 16.469], [-15.536, 2.1, 16.474], [-0.648, 2.202, 16.532], [-18.175, 3.645, 16.488], [-8.037, 0.674, 16.564], [-3.198, 3.541, 16.576], [-8.068, 3.569, 16.584], [-0.532, 5.058, 16.573], [-5.613, 4.98, 16.688], [-5.586, 2.121, 16.707], [-13.921, 2.112, 18.771], [-8.927, 4.967, 18.879], [-3.913, 2.153, 18.904], [-18.954, 5.014, 18.806], [-11.418, 0.718, 18.825], [-6.419, 3.59, 18.958], [-1.409, 0.792, 18.866], [-16.443, 3.554, 18.78], [-11.411, 3.514, 18.82], [-6.431, 0.703, 18.952], [-1.41, 3.578, 18.858], [-16.435, 0.675, 18.781], [-8.997, 2.128, 18.88], [-3.986, 4.996, 18.892], [-19.051, 2.17, 18.804], [-14.007, 4.949, 18.768], [-13.12, 0.732, 21.102], [-8.105, 3.572, 21.202], [-3.054, 0.766, 21.191], [-18.107, 3.606, 21.096], [-10.618, 2.124, 21.155], [-5.578, 4.998, 21.235], [-0.537, 2.162, 21.132], [-15.602, 4.967, 21.068], [-15.534, 2.133, 21.075], [-10.54, 4.96, 21.164], [-5.487, 2.152, 21.246], [-0.459, 5.0, 21.126], [-13.115, 3.521, 21.093], [-8.106, 0.688, 21.194], [-3.062, 3.551, 21.187], [-18.102, 0.715, 21.094]]}, "structure_relaxed_in_r2scan": {"lattice_angstrom": [[0.0, 5.676, 0.0], [-20.067, 0.0, 0.0], [7.077, 0.308, 39.909]], "species": ["Ti", "Ti", "Ti", "Ti", "Ti", "Ti", "Ti", "Ti", "Ga", "Ga", "Ti", "Ti", "Ga", "Ti", "Ti", "Ga", "Ga", "Ga", "Ge", "Ga", "Ti", "Ti", "Ti", "Ti", "Ti", "Ti", "Ti", "Ti", "Ti", "Ti", "Ti", "Ti", "Ge", "Ge", "Ge", "Ge", "Ge", "Ge", "Ge", "Ge", "Ti", "Ge", "Ge", "Ge", "Ge", "Ge", "Ge", "Ge", "Ge", "Ge", "Ge", "Ge", "Ge", "Ge", "Ge", "Ge", "Ge", "Ge", "Ge", "Ge", "Ge", "Ge", "Ge", "Ge", "Ge", "Ge", "Ge", "Ge", "Ge", "Ge", "Ge", "Ge", "Ge", "Ge", "Ge", "Ge", "Ge", "Ge", "Ge", "Ge", "Ge", "Ge", "Ge", "Ge", "Ge", "Ge", "Ge", "Ge", "Ge", "Ge", "Ge", "Ge", "Ge", "Ge", "Ge", "Ge", "Ge", "Ge", "Ge", "Ge", "Ge", "Ge", "Ge", "Ge", "Ge", "Ge", "Ge", "Ge", "Ge", "Ge", "Ge", "Ge", "Ge", "Ge", "Ge", "Ge", "Ge", "Ge", "Ge", "Ge", "Ge", "Ge", "Ge", "Ge", "Ge", "Ge", "Ge", "Ge", "Ge", "Ge", "Ge", "Ge", "Ge", "Ge", "Ge", "Ge", "Ge", "Ge", "Ge", "Ge", "Ge", "Ge", "Ge", "Ge", "Ge", "Ge", "Ge", "Ge", "Ge", "Ge", "Ge", "Ge", "Ge", "Ge", "Ge", "Ge", "Ti", "Ge", "Ge", "Ge", "Ge", "Ge", "Ti", "Ti", "Ti", "Ge", "Ti", "Ti", "Ti", "Ti", "Ti", "Ti", "Ti", "Ga", "Ga", "Ga", "Ti", "Ga", "Ti", "Ti", "Ti", "Ga", "Ti", "Ga", "Ti", "Ti", "Ga", "Ti", "Ti", "Ti", "Ti", "Ti", "Ga", "Ti", "Ga", "Ga", "Ga", "Ga", "Ti", "Ti", "Ti", "Ti", "Ti", "Ti", "Ti", "Ti", "Ti", "Ti", "Ti", "Ti", "Ti", "Ti", "Ti", "Ti", "Ga", "Ga", "Ga", "Ga", "Ti", "Ti", "Ti", "Ti", "Ti", "Ti", "Ti", "Ti"], "cartesian_positions_angstrom": [[-8.412, 3.251, -16.483], [-3.418, 0.391, -16.533], [-8.41, 0.412, -16.485], [-5.934, 1.831, -16.499], [-1.019, 4.673, -16.542], [-11.014, 4.666, -16.436], [-18.508, 3.201, -16.478], [-16.101, 1.779, -16.455], [-0.962, 1.819, -16.534], [-5.901, 4.66, -16.476], [-3.431, 3.266, -16.484], [-13.458, 3.229, -16.404], [-16.018, 4.636, -16.441], [-13.482, 0.424, -16.39], [-18.54, 0.373, -16.428], [-10.919, 1.82, -16.404], [-7.505, 1.83, -14.379], [-12.726, 4.68, -14.27], [-2.625, 4.685, -14.294], [-17.729, 1.746, -14.266], [-15.214, 3.19, -14.192], [-0.214, 3.217, -14.284], [-9.971, 3.236, -14.152], [-7.468, 4.679, -14.178], [-2.642, 1.778, -14.243], [-0.271, 0.436, -14.212], [-15.223, 0.364, -14.165], [-5.08, 0.316, -14.103], [-17.684, 4.607, -14.131], [-12.509, 1.848, -14.037], [-9.964, 0.43, -14.084], [-5.095, 3.247, -14.08], [-14.432, 2.072, -12.128], [-11.464, 4.67, -12.166], [-10.859, 1.951, -12.059], [-1.044, 2.26, -12.134], [-15.754, 4.583, -12.079], [-19.845, 4.548, -12.089], [-17.873, 2.927, -12.04], [-8.864, 4.415, -11.992], [-8.094, 1.552, -11.905], [-5.792, 4.851, -11.857], [-4.224, 1.378, -11.748], [-6.058, 2.618, -10.611], [-2.183, 1.406, -10.102], [-18.081, 1.4, -10.043], [-0.095, 5.668, -9.964], [-7.95, 5.604, -9.988], [-14.079, 1.301, -9.894], [-12.04, 5.586, -9.904], [-16.081, 5.605, -9.902], [-10.067, 1.377, -9.825], [-5.816, 2.962, -8.091], [-3.965, 4.63, -8.271], [-2.177, 2.892, -8.039], [-18.104, 2.808, -8.026], [-14.066, 2.819, -7.991], [-0.061, 4.185, -7.994], [-7.93, 4.219, -7.97], [-10.001, 2.898, -7.955], [-16.102, 4.182, -7.954], [-12.057, 4.181, -7.948], [-14.047, 1.419, -6.02], [-10.033, 1.419, -6.02], [-6.02, 1.419, -6.02], [-2.007, 1.419, -6.02], [-18.06, 1.419, -6.02], [-12.04, 0.0, -6.02], [-8.027, 0.0, -6.02], [-4.013, 0.0, -6.02], [0.0, 0.0, -6.02], [-16.053, 0.0, -6.02], [-12.04, 4.257, -4.013], [-8.027, 4.257, -4.013], [-4.013, 4.257, -4.013], [0.0, 4.257, -4.013], [-16.053, 4.257, -4.013], [-10.033, 2.838, -4.013], [-6.02, 2.838, -4.013], [-2.007, 2.838, -4.013], [-18.06, 2.838, -4.013], [-14.047, 2.838, -4.013], [-10.033, 1.419, -2.007], [-6.02, 1.419, -2.007], [-2.007, 1.419, -2.007], [-18.06, 1.419, -2.007], [-14.047, 1.419, -2.007], [-8.027, 0.0, -2.007], [-4.013, 0.0, -2.007], [0.0, 0.0, -2.007], [-16.053, 0.0, -2.007], [-12.04, 0.0, -2.007], [-8.027, 4.257, 0.0], [-4.013, 4.257, 0.0], [0.0, 4.257, 0.0], [-16.053, 4.257, 0.0], [-12.04, 4.257, 0.0], [-6.02, 2.838, 0.0], [-2.007, 2.838, 0.0], [-18.06, 2.838, 0.0], [-14.047, 2.838, 0.0], [-10.033, 2.838, 0.0], [-6.02, 1.419, 2.007], [-2.007, 1.419, 2.007], [-18.06, 1.419, 2.007], [-14.047, 1.419, 2.007], [-10.033, 1.419, 2.007], [-4.013, 0.0, 2.007], [0.0, 0.0, 2.007], [-16.053, 0.0, 2.007], [-12.04, 0.0, 2.007], [-8.027, 0.0, 2.007], [-4.013, 4.257, 4.013], [0.0, 4.257, 4.013], [-16.053, 4.257, 4.013], [-12.04, 4.257, 4.013], [-8.027, 4.257, 4.013], [-2.007, 2.838, 4.013], [-18.06, 2.838, 4.013], [-14.047, 2.838, 4.013], [-10.033, 2.838, 4.013], [-6.02, 2.838, 4.013], [-2.007, 1.419, 6.02], [-18.06, 1.419, 6.02], [-14.047, 1.419, 6.02], [-10.033, 1.419, 6.02], [-6.02, 1.419, 6.02], [0.0, 0.0, 6.02], [-16.053, 0.0, 6.02], [-12.04, 0.0, 6.02], [-8.027, 0.0, 6.02], [-4.013, 0.0, 6.02], [-12.049, 4.243, 7.983], [-16.047, 4.246, 8.0], [-14.041, 2.854, 8.002], [-6.001, 2.879, 7.992], [-10.022, 2.858, 8.012], [-18.085, 2.853, 8.002], [-8.016, 4.256, 8.031], [-0.026, 4.238, 8.05], [-4.012, 4.297, 8.067], [-2.036, 2.785, 8.089], [-16.011, 0.108, 9.909], [-12.025, 0.03, 9.929], [-18.053, 1.422, 9.982], [-10.028, 1.416, 9.989], [-7.976, 0.032, 10.018], [-14.002, 1.52, 10.048], [-5.973, 1.484, 9.998], [-2.071, 1.218, 10.067], [-20.032, 5.578, 10.132], [-4.114, 5.502, 10.232], [-14.024, 3.077, 12.029], [-16.029, 4.699, 12.047], [-17.724, 2.717, 12.023], [-11.927, 4.618, 12.079], [-4.557, 3.75, 12.204], [-2.214, 2.517, 12.124], [-10.507, 2.26, 12.196], [-20.034, 4.071, 12.172], [-6.882, 2.277, 12.212], [-7.227, 4.93, 12.265], [-14.044, 4.83, 14.108], [-16.491, 0.584, 14.185], [-11.334, 0.626, 14.212], [-3.812, 5.06, 14.272], [-1.431, 0.798, 14.204], [-6.222, 0.687, 14.286], [-8.843, 2.042, 14.219], [-11.359, 3.41, 14.257], [-19.126, 2.221, 14.2], [-1.48, 3.648, 14.296], [-16.5, 3.441, 14.259], [-8.828, 4.911, 14.312], [-13.955, 1.967, 14.28], [-3.941, 2.167, 14.413], [-6.215, 3.587, 14.406], [-19.077, 5.099, 14.356], [-3.157, 0.722, 16.546], [-13.088, 0.625, 16.424], [-10.48, 4.918, 16.493], [-15.628, 4.922, 16.463], [-13.114, 3.476, 16.446], [-10.556, 2.063, 16.506], [-18.143, 0.801, 16.462], [-15.555, 2.056, 16.48], [-0.644, 2.181, 16.528], [-18.197, 3.623, 16.478], [-8.047, 0.638, 16.54], [-3.193, 3.544, 16.614], [-8.062, 3.514, 16.556], [-0.556, 5.057, 16.557], [-5.603, 4.971, 16.687], [-5.617, 2.117, 16.749], [-13.918, 2.086, 18.769], [-8.917, 4.933, 18.865], [-3.886, 2.136, 18.915], [-18.947, 4.995, 18.809], [-11.402, 0.685, 18.817], [-6.396, 3.571, 18.942], [-1.392, 0.773, 18.862], [-16.428, 3.522, 18.776], [-11.398, 3.503, 18.798], [-6.417, 0.699, 18.942], [-1.372, 3.564, 18.856], [-16.433, 0.661, 18.781], [-8.982, 2.093, 18.851], [-3.957, 4.993, 18.878], [-19.033, 2.146, 18.795], [-14.002, 4.923, 18.76], [-13.131, 0.707, 21.082], [-8.116, 3.526, 21.177], [-3.058, 0.73, 21.186], [-18.116, 3.581, 21.099], [-10.616, 2.093, 21.124], [-5.58, 4.971, 21.217], [-0.534, 2.148, 21.135], [-15.61, 4.948, 21.065], [-15.541, 2.12, 21.067], [-10.543, 4.932, 21.132], [-5.492, 2.124, 21.235], [-0.463, 4.987, 21.126], [-13.119, 3.518, 21.077], [-8.11, 0.665, 21.164], [-3.074, 3.537, 21.188], [-18.12, 0.712, 21.107]]}}], "notes_on_the_results": {"notes": ["at hole barriers under 0.02 eV the Fermi level is inside r²SCAN's own valence band, whose holes may hold the barrier up", "in all of its cells the two crystals have mixed, so the interface isn't abrupt: the barrier there is that of the mixed layer found, and not of the contact's own crystal and face, and the interface energy includes the heat of that reaction, as far as this thin cell and short search let it go", "the search could add or remove atoms at the chemical potentials given, as if from a reservoir, and the interface energy includes what that gained; had the two crystals been their only source, with pure elements left over, the same cells would give 0.46 J/m², or less if those elements reacted in turn"]}, "run_times": ["structure search with the learned potential PET-MAD, 2 runs (226 to 228 atoms): 1,032 to 1,193 s each on 16 vCPUs (AMD EPYC).", "r²SCAN relaxation in our DFT code, 2 runs (226 to 228 atoms): 547 to 834 s each on 60 vCPUs (AMD EPYC).", "r²SCAN single point in our DFT code (228 atoms): 1,230 s on 60 vCPUs (AMD EPYC).", "r²SCAN single point in our DFT code (226 atoms): 244 s on 60 vCPUs (AMD EPYC)."]}